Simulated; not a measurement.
{"formula": "LaAlO3", "space_group": "R-3c", "property": "a dopant's or impurity's charge states, levels and formation energy", "of": {"defect": "K on Al's site"}, "series": ["Guests on Al's site in LaAlO3 (R-3c)", "K on Al's site in different crystals"], "results": {"r²SCAN": {"method": {"name": "r²SCAN supercell at one k-point, searched from several starting structures in PBEsol, corrected for its size, and set against HSE06's band edges, with the energies of the states that are stable or nearly so from a larger supercell of 200 atoms", "program": "VASP 6.6.1 for the supercells and the alignment of the band edges, and our DFT code for the host's permittivities, gap in HSE06 and competing phases, with our own scripts for the search, the relaxations and the size correction", "known_error": "As it's run here, against 16 measured levels of s and p elements on a site (12 in Si or Ge), this method was 0.09 eV off on average, or 7% of the gap (34% at worst), where guessing mid-gap is 31% off. That passed our mark. It gave no value for 2 more. The tests of the method as it's run here weren't blind: the calculation, and our rules for which values count, were refined after results on those cases had been seen, though nothing was fitted to them. Formation energies were checked only for 8 interstitial 3d metals in Si, and were 0.43 eV (16%) from measured ones on average, and mostly too low.", "formation_energies": "They are VASP's, all lowered by 0.05 eV, which is our DFT code's difference from it on single points at a charge of −2, each with its own elements. That is because VASP's PAW files here are lighter. At a charge of +4 the shifted energy still lies about 0.11 eV above our DFT code's."}, "values": {"host_band_gap_in_HSE06_eV": 5.32, "stable_charges": [4, 3, 0, -2], "further_charges_may_be_stable": true, "transition_levels": [{"charges": "+4/+3", "above_valence_band_eV": 0.53, "below_conduction_band_eV": 4.79}, {"charges": "+3/0", "above_valence_band_eV": 0.64, "below_conduction_band_eV": 4.68}, {"charges": "0/-2", "above_valence_band_eV": 1.57, "below_conduction_band_eV": 3.75}], "formation_energy_with_fermi_level_at_valence_band_top_eV": {"+4": 4.62, "+3": 5.15, "+2": 5.86, "0": 7.05, "-2": 10.19}, "formation_energy_with_fermi_level_in_mid_gap_eV": 4.87, "growth_for_these_energies": {"favours_the_defect": "most", "chemical_potentials_from_elements_at_0_K_eV": {"K": -1.82, "Al": -7.22}, "in_equilibrium_with": ["O₂ gas at 1000 K and 1 bar", "solid KAlO₂ from the Materials Project", "solid La₂O₃ from the Materials Project"]}, "unpaired_electrons": {"+4": 0, "+3": 1, "0": 0, "-2": 0}}, "bader_charges": {"method": "Bader's partition of r²SCAN's density in our DFT code, on VASP's structures and spins, in units of e. They are usually much smaller than formal charges.", "by_the_cell's_charge": {"+4": {"guest": 0.78, "atom_that_it_replaces": 2.6, "nearest_neighbours": [{"element": "O", "count": 6, "mean_charge": -1.02, "in_the_perfect_crystal": -1.58}]}, "+3": {"guest": 0.77, "atom_that_it_replaces": 2.6, "nearest_neighbours": [{"element": "O", "count": 6, "mean_charge": -1.08, "in_the_perfect_crystal": -1.58}]}, "0": {"guest": 0.75, "atom_that_it_replaces": 2.6, "nearest_neighbours": [{"element": "O", "count": 6, "mean_charge": -1.37, "in_the_perfect_crystal": -1.58}]}, "−2": {"guest": 0.71, "atom_that_it_replaces": 2.6, "nearest_neighbours": [{"element": "O", "count": 6, "mean_charge": -1.49, "in_the_perfect_crystal": -1.58}]}}}, "second_code": {"method": "Our DFT code repeated the stable states in r²SCAN as single points on VASP's structures and spins, with its own PAW files and its own energies of the elements. It then searched each for a lower electronic state, with the spin free and the atoms held. The structures, the band edges, any change in a larger supercell and any hydrogen-like estimate are taken from the first calculation, so those aren't checked.", "levels_above_valence_band": {"(+4/+3)": {"VASP_eV": 0.53, "dft_eV": 0.58, "difference_as_percent_of_the_gap": 1.0}, "(+3/0)": {"VASP_eV": 0.64, "dft_eV": 0.65, "difference_as_percent_of_the_gap": 0.3}, "(0/−2)": {"VASP_eV": 1.57, "dft_eV": 1.58, "difference_as_percent_of_the_gap": 0.2}}, "formation_energy_from_the_elements_in_mid_gap": {"VASP_eV": 10.32, "dft_eV": 10.27, "difference_as_percent": -0.5}, "search_by_charge": {"+4": "It found no state more than 0.05 eV lower.", "+3": "It found no state more than 0.05 eV lower.", "0": "It found no state more than 0.05 eV lower.", "−2": "It found no state more than 0.05 eV lower."}}, "g0w0": {"method": "Our DFT code ran G₀W₀ from r²SCAN, without spin–orbit coupling, on the host's own cell, with a k-mesh of 3×3×3, and on the defect's closed shells, with the supercell's 80 sites and one k-point. A closed shell's quasiparticle gives the level with the atoms held, and our own code corrects that for the cell's size, taking its charge as a point. VASP's energy of the relaxation that follows is added where an electron leaves, and subtracted where one arrives. A level that takes several electrons at once is the mean of its steps. These levels weren't converged in the cell's size or checked against measurements, and a d or f level can depend strongly on the functional from which G₀W₀ starts.", "host's_gap_eV": 5.89, "levels": {"(+4/+3)": {"r²SCAN's_level_as_percent_of_HSE06's_gap": 10, "G₀W₀'s_level_above_its_valence_band_eV": 1.16, "as_percent_of_its_gap": 20, "steps": [{"from_charge": 4, "to_charge": 3, "G₀W₀'s_level_with_the_atoms_held_eV": 4.92, "r²SCAN's_relaxation_energy_eV": 3.84, "change_in_a_larger_supercell_eV": 0.08}]}, "(0/−2)": {"r²SCAN's_level_as_percent_of_HSE06's_gap": 30, "G₀W₀'s_level_above_its_valence_band_eV": 1.69, "as_percent_of_its_gap": 29, "steps": [{"from_charge": 0, "to_charge": -1, "G₀W₀'s_level_with_the_atoms_held_eV": 6.0, "r²SCAN's_relaxation_energy_eV": 3.64, "change_in_a_larger_supercell_eV": -0.03}, {"from_charge": -2, "to_charge": -1, "G₀W₀'s_level_with_the_atoms_held_eV": 0.46, "r²SCAN's_relaxation_energy_eV": 0.63, "change_in_a_larger_supercell_eV": -0.04}]}}}}, "HSE06": {"method": {"name": "HSE06 supercell at one k-point, with the atoms relaxed from where r²SCAN left them after a search in PBEsol, and corrected for its size, with r²SCAN's changes of energy in a larger supercell of 200 atoms", "program": "Our DFT code, after the semilocal runs in VASP 6.6.1, with our own scripts for the search, the relaxations and the size correction", "known_error": "As it's run here, against 18 measured levels of s and p elements on a site (13 in Si or Ge), this method was 0.08 eV off on average, or 9% of the gap (36% at worst), and mostly too high, where guessing mid-gap is 32% off. That passed our mark. The tests of the method as it's run here weren't blind: the calculation, and our rules for which values count, were refined after results on those cases had been seen, though nothing was fitted to them."}, "values": {"host_band_gap_eV": 5.48, "stable_charges": [4, 0, -2], "further_charges_may_be_stable": true, "transition_levels": [{"charges": "+4/0", "above_valence_band_eV": 0.71, "below_conduction_band_eV": 4.77}, {"charges": "0/-2", "above_valence_band_eV": 1.62, "below_conduction_band_eV": 3.86}]}}, "DD-RSH-CAM": {"method": {"name": "DD-RSH-CAM supercell at one k-point, with the atoms relaxed from where r²SCAN left them after a search in PBEsol, and corrected for its size, with r²SCAN's changes of energy in a larger supercell of 200 atoms", "program": "Our DFT code, after the semilocal runs in VASP 6.6.1, with our own scripts for the search, the relaxations and the size correction", "known_error": "As it's run here, against 16 measured levels of s and p elements on a site (13 in Si or Ge), this method was 0.10 eV off on average, or 10% of the gap (42% at worst), and mostly too high, where guessing mid-gap is 31% off. That passed our mark. It gave no value for 2 more. The tests of the method as it's run here weren't blind: the calculation, and our rules for which values count, were refined after results on those cases had been seen, though nothing was fitted to them."}, "values": {"host_band_gap_eV": 6.42, "stable_charges": [4, 1, 0, -2], "transition_levels": [{"charges": "+4/+1", "above_valence_band_eV": 1.44, "below_conduction_band_eV": 4.98}, {"charges": "+1/0", "above_valence_band_eV": 1.48, "below_conduction_band_eV": 4.94}, {"charges": "0/-2", "above_valence_band_eV": 2.35, "below_conduction_band_eV": 4.07}], "further_charges_may_be_stable": true}}}, "formation_energy_from_the_elements_in_mid_gap": {"about": "The guest comes from its element at 0 K, and any atom that it replaces returns to its own, so no compound limits their chemical potentials. The Fermi level is in the middle of HSE06's gap, and each method has its own lowest charge there. The elements have r²SCAN's structures and magnetic orders in each method, but for weak moments and moves worth under 0.05 eV, and any change that r²SCAN found in a larger supercell is added in each. Unless it's noted otherwise, the r²SCAN and rev-vdW-DF2 values are VASP's, shifted by our DFT code's difference from it on single points in r²SCAN. The HSE06 value comes from the same code and supercells as its levels, with no dispersion forces. The rev-vdW-DF2 value comes from single points in VASP on r²SCAN's structures and spins, at each charge within 0.5 eV of the lowest in r²SCAN. HSE06's and rev-vdW-DF2's formation energies haven't been checked against measurements.", "r²SCAN": {"program": "VASP, shifted towards our DFT code", "charge": -2, "energy_eV": 10.27}, "HSE06": {"program": "our DFT code", "charge": -2, "energy_eV": 10.07, "by_charge_with_fermi_level_at_valence_band_top_eV": {"+4": 9.49, "0": 12.31, "−2": 15.55}}, "rev-vdW-DF2": {"program": "VASP, shifted towards our DFT code", "charge": -2, "energy_eV": 9.79}, "agreement": {"on_the_sign": "they agree", "spread_eV": 0.48, "spread_as_percent_of_the_mean_size": 5}}, "explaining_quantities": {"about": "These are for the first supercell, and the charges that came out stable, except those whose energy is only an estimate. Each functional relaxes from the last one's structure, and stops once it's predicted to gain under 8 meV more (16 in r²SCAN, after its first step), so distances may be a few hundredths of an Å off its own minimum, or still the last one's. One k-point can split bonds that should be equal, by as much as 6% for a soft centre in a narrow gap, and so a splitting of that size doesn't show a real distortion. A guest's move off its site may be false too. Orbitals are Kohn–Sham ones at the supercell's one k-point, which misses the band edges, and count from that functional's own valence-band top with no correction for the cell's charge, so they aren't transition levels. The nearest atoms needn't all be bonded.", "host_band_edges_on_r²SCAN's_structure_with_the_mean_potentials_aligned": {"r²SCAN": {"valence_band_top_eV": 0.0, "conduction_band_bottom_eV": 4.39}, "HSE06": {"valence_band_top_eV": -0.78, "conduction_band_bottom_eV": 4.54}}, "host_static_permittivity_in_r²SCAN_principal_values": [26.1, 26.1, 29.2], "r²SCAN": {"moments_and_shares": "within VASP's atomic spheres", "nearest_atoms_of_the_replaced_atom_Å": {"O": [1.9, 1.9, 1.9, 1.9, 1.9, 1.9]}, "by_charge": {"+4": {"nearest_atoms_Å": {"O": [2.29, 2.38, 2.38, 2.38, 2.46]}, "guest_off_its_site_Å": 0.8, "largest_move_of_a_host_atom_Å": 1.12, "the_cell's_moment_μB": 0, "highest_filled_orbital": {"eV": 0.06, "percent_on_the_guest": 0}, "lowest_empty_orbital": {"eV": 3.32, "percent_on_the_guest": 10}}, "+3": {"nearest_atoms_Å": {"O": [2.24, 2.32, 2.35, 2.58]}, "guest_off_its_site_Å": 0.73, "largest_move_of_a_host_atom_Å": 1.24, "the_cell's_moment_μB": 1, "moment_on_the_guest_μB": 0.02, "highest_filled_orbital": {"eV": 0.04, "percent_on_the_guest": 0}, "lowest_empty_orbital": {"eV": 0.94, "percent_on_the_guest": 5}}, "0": {"nearest_atoms_Å": {"O": [2.25, 2.27, 2.28, 2.31, 2.71]}, "guest_off_its_site_Å": 0.73, "largest_move_of_a_host_atom_Å": 1.34, "the_cell's_moment_μB": 0, "highest_filled_orbital": {"eV": 0.14, "percent_on_the_guest": 1}, "lowest_empty_orbital": {"eV": 3.89, "percent_on_the_guest": 8}}, "-2": {"nearest_atoms_Å": {"O": [2.22, 2.22, 2.22, 2.22, 2.22, 2.22]}, "guest_off_its_site_Å": 0.0, "largest_move_of_a_host_atom_Å": 0.39, "the_cell's_moment_μB": 0, "highest_filled_orbital": {"eV": 0.26, "percent_on_the_guest": 4}, "lowest_empty_orbital": {"eV": 4.98, "percent_on_the_guest": 0}}}}, "HSE06": {"moments_and_shares": "Hirshfeld's and Voronoi's, in our DFT code", "nearest_atoms_of_the_replaced_atom_Å": {"O": [1.9, 1.9, 1.91, 1.91, 1.91, 1.91]}, "by_charge": {"+4": {"nearest_atoms_Å": {"O": [2.31, 2.38, 2.41, 2.41, 2.46]}, "guest_off_its_site_Å": 0.8, "largest_move_of_a_host_atom_Å": 1.16, "the_cell's_moment_μB": 0, "highest_filled_orbital": {"eV": 0.08, "percent_on_the_guest": 0}, "lowest_empty_orbital": {"eV": 5.34, "percent_on_the_guest": 5}}, "0": {"nearest_atoms_Å": {"O": [2.27, 2.28, 2.32, 2.33, 2.71]}, "guest_off_its_site_Å": 0.72, "largest_move_of_a_host_atom_Å": 1.35, "the_cell's_moment_μB": 0, "highest_filled_orbital": {"eV": 0.13, "percent_on_the_guest": 1}, "lowest_empty_orbital": {"eV": 5.73, "percent_on_the_guest": 4}}, "-2": {"nearest_atoms_Å": {"O": [2.22, 2.22, 2.22, 2.22, 2.22, 2.22]}, "guest_off_its_site_Å": 0.0, "largest_move_of_a_host_atom_Å": 0.38, "the_cell's_moment_μB": 0, "highest_filled_orbital": {"eV": 0.23, "percent_on_the_guest": 3}, "lowest_empty_orbital": {"eV": 6.22, "percent_on_the_guest": 0}}}}, "DD-RSH-CAM": {"moments_and_shares": "Hirshfeld's and Voronoi's, in our DFT code", "nearest_atoms_of_the_replaced_atom_Å": {"O": [1.9, 1.9, 1.9, 1.9, 1.91, 1.91]}, "by_charge": {"+4": {"nearest_atoms_Å": {"O": [2.36, 2.43, 2.43, 2.46]}, "guest_off_its_site_Å": 0.77, "largest_move_of_a_host_atom_Å": 1.17, "the_cell's_moment_μB": 0, "highest_filled_orbital": {"eV": 0.08, "percent_on_the_guest": 0}, "lowest_empty_orbital": {"eV": 6.58, "percent_on_the_guest": 3}}, "+1": {"nearest_atoms_Å": {"O": [2.28, 2.29, 2.38, 2.56]}, "guest_off_its_site_Å": 0.59, "largest_move_of_a_host_atom_Å": 1.26, "the_cell's_moment_μB": 1, "moment_on_the_guest_μB": 0.02, "highest_filled_orbital": {"eV": 0.1, "percent_on_the_guest": 1}, "lowest_empty_orbital": {"eV": 3.88, "percent_on_the_guest": 3}}, "0": {"nearest_atoms_Å": {"O": [2.27, 2.28, 2.28, 2.32, 2.35, 2.7]}, "guest_off_its_site_Å": 0.7, "largest_move_of_a_host_atom_Å": 1.36, "the_cell's_moment_μB": 0, "highest_filled_orbital": {"eV": 0.13, "percent_on_the_guest": 1}, "lowest_empty_orbital": {"eV": 6.89, "percent_on_the_guest": 2}}, "-2": {"nearest_atoms_Å": {"O": [2.22, 2.22, 2.22, 2.22, 2.22, 2.22]}, "guest_off_its_site_Å": 0.0, "largest_move_of_a_host_atom_Å": 0.38, "the_cell's_moment_μB": 0, "highest_filled_orbital": {"eV": 0.21, "percent_on_the_guest": 2}, "lowest_empty_orbital": {"eV": 7.26, "percent_on_the_guest": 0}}}}}, "structure": {"host": {"relaxed_in": "r²SCAN", "relaxed_by": "our DFT code", "cell": {"a": 5.369, "c": 13.111}, "sites": [["La", "6a", 0, 0, 0.25], ["Al", "6b", 0, 0, 0], ["O", "18e", 0.47, 0, 0.25]], "starting_structure": "a measured one from the Crystallography Open Database"}, "defect_in_r²SCAN": {"supercell_vectors_Å": [[-5.369, 3.1, 8.74], [-5.369, -3.1, -8.74], [0.0, -6.199, 8.74]], "the_16_nearest_atoms_from_the_guest_by_charge_Å": {"+4": [["O", 1.84, -1.22, 0.61], ["O", -1.04, 0.8, -1.9], ["O", 1.27, -0.57, -1.93], ["O", -2.17, -0.96, 0.23], ["O", 1.12, 2.1, 0.13], ["O", 0.34, -1.72, -1.73], ["La", 0.5, -0.33, 2.87], ["La", -2.55, 1.47, 0.38], ["O", -0.92, 1.77, 2.46], ["Al", 0.27, 2.85, 1.66], ["La", 0.2, 2.87, -1.95], ["La", 0.51, -3.41, 0.46], ["O", -0.74, -2.44, 2.38], ["La", 3.27, 1.14, 0.55], ["Al", -2.35, -2.0, 1.74], ["La", -2.37, -1.85, -1.97]], "+3": [["O", -0.72, 1.36, 1.63], ["O", 1.22, -0.1, -1.9], ["O", -1.44, -1.79, -0.02], ["O", 0.54, -1.36, 1.8], ["O", -1.92, 0.87, -1.03], ["O", -2.11, -1.03, 1.08], ["La", 2.14, 1.47, 1.53], ["La", 2.25, -2.0, -0.84], ["La", -0.73, 2.99, -0.87], ["La", -0.85, -0.15, -3.19], ["Al", 2.15, 1.52, -2.01], ["O", 1.81, 2.71, -0.72], ["O", 3.18, -0.86, 1.2], ["La", -0.66, -0.15, 3.51], ["La", -3.2, 1.32, 1.22], ["O", 3.49, 0.68, -0.99]], "0": [["O", -2.13, -0.26, 0.7], ["O", -0.26, 2.17, 0.6], ["O", 1.16, 0.92, -1.73], ["O", 1.44, -1.75, 0.39], ["O", -0.72, -1.41, -1.68], ["O", -1.72, 1.26, -1.67], ["La", -0.58, 0.37, 2.94], ["La", 2.27, 2.01, 0.61], ["La", -0.64, -2.98, 0.58], ["La", 2.35, -1.18, -1.78], ["Al", 2.37, -1.15, 1.88], ["O", 1.88, 0.4, 2.63], ["O", 3.41, -0.25, 0.59], ["La", -3.04, -1.15, -1.54], ["La", -3.05, 1.85, 0.57], ["La", -0.44, 0.34, -3.57]], "-2": [["O", -1.33, 1.25, -1.26], ["O", 1.33, -1.25, 1.26], ["O", -1.74, -0.51, 1.27], ["O", 1.74, 0.51, -1.27], ["O", -0.42, -1.79, -1.25], ["O", 0.42, 1.79, 1.25], ["La", 0.0, 0.0, -3.18], ["La", 0.0, 0.0, 3.18], ["La", -2.7, -1.55, -1.06], ["La", 2.71, 1.55, 1.06], ["La", 0.0, -3.12, 1.06], ["La", 0.01, 3.12, -1.06], ["La", -2.7, 1.57, 1.06], ["La", 2.7, -1.57, -1.06], ["Al", -2.76, -1.57, 2.24], ["Al", 2.76, 1.57, -2.24]]}}}, "notes": {"on all the methods": ["Charges from +4 to −2 were calculated, in a supercell of 80 atoms whose images lie 10.7 Å apart. There, at one mean-value k-point, away from Γ, VASP relaxed 107 defect structures with PBEsol, and then, with r²SCAN, the best at each charge that the defect held. A relaxation stops, often at its first step in the second functional, once it is predicted to gain under 4 meV more in the first or 8 meV in the second (16 after its first step), and that gain is counted. One that runs out of steps may have up to 50 meV left. The size correction (after Kumagai and Oba) uses a static permittivity of 26 to 29 by axis. Of the structures in PBEsol, 64 began from random distortions, at charges of +4, +3, +2, 0, −1 and −2, and three of these came to no usable end. Where PBEsol left other forms near the best there, the lowest few were relaxed in r²SCAN too. Last, seven in PBEsol began from the best structure of a nearby charge. That stage found no clearly lower state that is counted. Since the first supercell's size can decide between close structures, one more of them, at a charge of 0, was relaxed in r²SCAN in a larger one too. No clearly lower state came of that.", "Much of the conduction-band bottom lies on La, whose 4f levels r²SCAN misplaces, so the defect's levels are less sure than usual.", "This K has no valence electron left to give once the defect's charge is −2, so at 0 and +4 the further holes are on the host's atoms.", "Only the nearest neighbours are listed, so longer bonds may be left out.", "Every value leaves out spin–orbit coupling, which in r²SCAN hardly changes the host's gap.", "The host was relaxed with its symmetry kept. On a coarser k-mesh that both codes took, VASP's gap with the supercell's PAW files differs from our DFT code's in HSE06 by +0.005 eV (+0.1%), and in DD-RSH-CAM by +0.012 eV (+0.2%).", "DD-RSH-CAM's share of exact exchange comes from the electronic permittivity in r²SCAN, and wasn't made self-consistent. Fitted to the screening in the random-phase approximation on r²SCAN's bands, its inverse range is 1.53 Å⁻¹.", "The search can still miss a lower structure. In 91 settled defects of a random sample, twelve further random starting structures at each charge that they held lowered the least energy at some Fermi level by over 0.1 eV in 11, in r²SCAN's first supercell. The median of those falls was 0.4 eV (17% of the gap), and the largest 1.9 eV. Counting unstable charges too, 27 of 424 states fell by over 0.1 eV. This record's values include no such further random structures.", "To scale any error here, 0.1 eV is 1.9% of this crystal's gap in HSE06. The tests and other runs of ours that the methods' notes cite mostly used earlier builds of the programs."], "on r²SCAN": ["Aligned by the mean electrostatic potential, HSE06's valence-band top lies 0.78 eV below r²SCAN's, and its conduction-band bottom 0.14 eV above r²SCAN's, whose gap is 4.39 eV with the supercell's settings. Unless it is said below, a deep level stays put while those edges move, so its depth changes by that edge's shift.", "With r²SCAN, VASP also relaxed the states that are stable or nearly so in a larger supercell, of 200 atoms whose images lie 14.2 Å apart, and corrected them likewise. That changed their energies by +0.07 eV at +4, +0.15 eV at +3, +0.07 eV at +2, −0.01 eV at +1, −0.06 eV at 0, −0.08 eV at −1, −0.03 eV at −1 with the hole trapped and −0.13 eV at −2. The results include those changes, while the structures and the relaxation that follows a capture are the first cell's. Any other charge takes the change of the nearest one that was repeated without a trapped carrier. Counting from the valence-band top, the first cell alone gave (+4/+2) unsettled at 0.62 eV; (+2/0) unsettled at 0.66 eV; (0/−1) at 1.60 eV; (−1/−2) at 1.61 eV. A still larger cell might move (+4/+3), (+3/0) and the formation energy by up to as much again, either way.", "The level (+3/0) takes more than one electron at once (negative U), and there the charge +2 lies 0.08 eV higher and +1 lies 0.60 eV higher. The level (0/−2) takes more than one electron at once, but there the charge −1 lies 0.06 eV higher with its hole self-trapped (and its self-interaction taken out), so near that a negative U isn't shown.", "At a charge of −2, it has 6 O at 2.22 Å, where Al had 6 O at 1.90 Å. At a charge of 0, it has 6 O at 2.25 to 2.71 Å, where Al had 6 O at 1.90 Å, and lies 0.7 Å off the site, and one O atom has moved 1.3 Å away from the defect's site, and two O have formed a bond of 1.47 Å. At a charge of +3, with one unpaired electron and 83% of the atoms' spin on two O, it has 6 O at 2.24 to 2.58 Å, where Al had 6 O at 1.90 Å, and lies 0.7 Å off the site, and 2 O atoms have moved 1.1 to 1.2 Å off their sites, and two O have formed a bond of 1.49 Å. At a charge of +4, it has 6 O at 2.29 to 2.46 Å, where Al had 6 O at 1.90 Å, and lies 0.8 Å off the site, and 3 O atoms have moved 1.1 Å off their sites, and two O have formed a bond of 1.49 Å.", "The following capture's numbers are only for information, and aren't settled, since one of its two states is never stable. At a charge of −1 the defect can capture an electron from the conduction-band bottom, which frees 3.81 eV. The atoms then move, by 5.1 amu^½ Å in mass-weighted distance, and give 1.66 eV to phonons, so the emission peaks at 2.15 eV. Of that relaxation, 0.38 eV is the correction for the cell's size, mostly for the ions' polarisation beyond it. The motion and its forces are only those within the cell. By the forces that set off that motion, the phonons' mean energy is 59 meV, and so the Huang–Rhys factor is 28. That makes the band 0.74 eV wide at half its height in the cold, and 0.81 eV at 300 K. The two states' parabolas cross 0.70 eV up, which is the classical barrier to capture without light. Any error in HSE06's gap passes into these energies. This capture is at the level (−1/−2), 1.51 eV above the valence-band top and 3.81 eV below the conduction-band bottom. That isn't among the levels above, since the state at a charge of −1 misses being stable by 0.06 eV where it comes nearest. In that state the hole traps itself. It is shared by two O, which close from 2.54 to 2.11 Å and hold 44% and 34% of its orbital.", "These numbers aren't settled, and are only for information. With the Fermi level at the valence-band top, the formation energy came out at 7.02 eV at a charge of +1.", "With the Fermi level at the valence-band top, the formation energy is 8.68 eV at a charge of −1. By these runs that charge is never stable.", "O₂ is taken as no richer than at 1000 K and 1 bar, and all else is at 0 K. With the Fermi level less than 0.22 eV below the conduction-band bottom its energy is below zero, so it would form until it had pushed the Fermi level back.", "The supercell's shape and volume were held, and the strain around this K reaches its images, so the formation energies may be too high or too low.", "The level (+4/+3) lies inside r²SCAN's own valence band, and would leave the gap if it moved with that edge to HSE06's. The level (+3/0) lies inside r²SCAN's own valence band, and would leave the gap if it moved with that edge to HSE06's. HSE06 often makes so wide a gap too narrow, by a few tenths of an eV or, in the widest, by over 2 eV, so levels may lie further from one edge or both than is given, and one just inside the true gap may be missed. The edges' error also passes into the formation energies of charged states, and of those with a shallow or localised carrier.", "At a charge of +4 or +3, some of the holes are in a bond between the host's own O atoms. In r²SCAN the lowest such bond that we found in the perfect crystal, calculated likewise, has its own level (+2/0) 0.00 eV above the valence-band top. To move two of the defect's holes into one far away would cost 1.24 eV at +4 and 1.87 eV at +3. The perfect crystal wasn't tried with several such bonds, which may attract each other, so a level at which a second one forms may still be the host's.", "The chemical potentials rest on energies at 0 K in r²SCAN, by our DFT code, of the elements, the host and any competing phases, each relaxed within its symmetry and searched for lower magnetic states in small cells. Those phases were picked from lists of known and predicted crystals by earlier calculations and learned potentials' estimates, so one may have been missed. Unmeasured cells that seem to be only the host with a little of the guest weren't counted.", "Between the charges +4 and +3 this K's Bader charge changes by only 0.01 e, so the carriers that make that difference probably lie mostly on the host's atoms.", "Between the charges +3 and 0 this K's Bader charge changes by only 0.02 e, so the carriers that make that difference probably lie mostly on the host's atoms.", "Between the charges 0 and −2 this K's Bader charge changes by only 0.04 e, so the carriers that make that difference probably lie mostly on the host's atoms."], "on HSE06": ["Our DFT code then relaxed the perfect cell and eight of the defect's structures in HSE06, on the same lattice. The perfect cell's atoms moved by up to 0.03 Å, which gained 0.03 eV, and the defect's structures were given the same moves beforehand. The valence-band top and the gap of 5.48 eV are HSE06's by our DFT code for the crystal's own cell, whose atoms were relaxed likewise, but on a k-mesh and with its symmetry kept. That widened the gap by 0.16 eV.", "At each structure's end our DFT code searched for a lower electronic state, with the net spin free. The atoms were held in that search, so it can miss a state that is lower only once they have moved. For the states that count it found none more than 0.03 eV lower.", "With r²SCAN, VASP also relaxed the states that are stable or nearly so in a larger supercell, of 200 atoms whose images lie 14.2 Å apart, and corrected them likewise. That changed their energies by +0.07 eV at +4, +0.15 eV at +3, +0.07 eV at +2, −0.01 eV at +1, −0.06 eV at 0, −0.03 eV at −1 and −0.13 eV at −2. HSE06 wasn't run in that cell, and its energies at those charges are given the same changes. A still larger cell might move a level by up to as much again, either way. Any other charge takes the change of the nearest one that was repeated without a trapped carrier. Where its own hole is spread and not trapped, that state takes the change of the one without it.", "As the Fermi level rises through the gap, the defect's charge goes from +4 to 0, then −2. (+4/0) lies 0.71 eV above the valence-band top and 4.77 eV below the conduction-band bottom. It takes more than one electron at once (negative U), and there the charge +3 lies 0.13 eV higher, +2 lies 0.06 eV higher and +1 lies 0.02 eV higher. (0/−2) lies 1.62 eV above the valence-band top and 3.86 eV below the conduction-band bottom. It takes more than one electron at once (negative U), and there the charge −1 lies 0.42 eV higher.", "Counting from the valence-band top, the study from r²SCAN's energies, in HSE06's gap of 5.32 eV on r²SCAN's structure, has (+4/+3) at 0.53 eV; (+3/0) at 0.64 eV; (0/−2) at 1.57 eV.", "At a charge of −2, it has 6 O at 2.22 Å, where Al had 6 O at 1.91 Å. At a charge of +4, it has 6 O at 2.30 to 2.46 Å, where Al had 6 O at 1.91 Å, and lies 0.8 Å off the site, and 3 O atoms have moved 1.1 to 1.2 Å off their sites, and two O have formed a bond of 1.45 Å.", "The defect's own relaxation in HSE06 gained 0.13 eV at +4, 0.13 eV at +3, 0.14 eV at +2, 0.48 eV at +1, 0.06 eV at 0, 0.05 eV at −1 and 0.02 eV at −2.", "The following capture's numbers are only for information, and aren't settled, since one of its two states isn't counted as stable. At a charge of 0 the defect can capture an electron from the conduction-band bottom, which frees 3.44 eV. The atoms then move, by 5.1 amu^½ Å in mass-weighted distance, and give 3.94 eV to phonons, which is more than that, so it gives off no light. Of that relaxation, 0.26 eV is the correction for the cell's size, mostly for the ions' polarisation beyond it. The motion and its forces are only those within the cell. By the forces that set off that motion, the phonons' mean energy is 42 meV, and so the Huang–Rhys factor is 94. The two states' parabolas cross 0.02 eV up, which is the classical barrier to capture without light. Any error in HSE06's gap passes into these energies. This capture is at the level (0/−1), 2.04 eV above the valence-band top and 3.44 eV below the conduction-band bottom. That isn't among the levels above, since the state at a charge of −1 misses being stable by 0.42 eV where it comes nearest. In that state, with one unpaired electron and 87% of the atoms' spin on two O, it has 6 O at 2.20 to 2.37 Å, where Al had 6 O at 1.91 Å, and lies 0.3 Å off the site, and one O atom has moved 0.8 Å away from the defect's site.", "HSE06 often makes so wide a gap too narrow, by a few tenths of an eV or, in the widest, by over 2 eV, so levels may lie further from one edge or both than is given, and one just inside the true gap may be missed.", "At a charge of +4, some of the holes are in a bond between the host's own O atoms. In HSE06 the lowest such bond that we found in the perfect crystal, calculated likewise, has its own level (+2/0) 0.11 eV above the valence-band top. To move two of the defect's holes into one far away would cost 1.24 eV at +4. The perfect crystal wasn't tried with several such bonds, which may attract each other, so a level at which a second one forms may still be the host's."], "on DD-RSH-CAM": ["Our DFT code then relaxed the perfect cell and eight of the defect's structures in DD-RSH-CAM, on the same lattice. The perfect cell's atoms moved by up to 0.02 Å, which gained 0.02 eV, and the defect's structures were given the same moves beforehand. The valence-band top and the gap of 6.42 eV are DD-RSH-CAM's by our DFT code for the crystal's own cell, whose atoms were relaxed likewise, but on a k-mesh and with its symmetry kept. That widened the gap by 0.10 eV. DD-RSH-CAM's share of exact exchange falls from 100% at short range to 23% at long range, which is the inverse of the crystal's electronic permittivity, and is half way between at 0.3 Å.", "At each structure's end our DFT code searched for a lower electronic state, with the net spin free. The atoms were held in that search, so it can miss a state that is lower only once they have moved. For the states that count it found none more than 0.03 eV lower.", "With r²SCAN, VASP also relaxed the states that are stable or nearly so in a larger supercell, of 200 atoms whose images lie 14.2 Å apart, and corrected them likewise. That changed their energies by +0.07 eV at +4, +0.15 eV at +3, +0.07 eV at +2, −0.01 eV at +1, −0.06 eV at 0, −0.03 eV at −1 and −0.13 eV at −2. DD-RSH-CAM wasn't run in that cell, and its energies at those charges are given the same changes. A still larger cell might move a level by up to as much again, either way. Any other charge takes the change of the nearest one that was repeated without a trapped carrier. Where its own hole is spread and not trapped, that state takes the change of the one without it.", "As the Fermi level rises through the gap, the defect's charge goes from +4 to +1, then 0, then −2. (+4/+1) lies 1.44 eV above the valence-band top and 4.98 eV below the conduction-band bottom. It takes more than one electron at once (negative U), and there the charge +3 lies 0.14 eV higher and +2 lies 0.11 eV higher. (+1/0) lies 1.48 eV above the valence-band top and 4.94 eV below the conduction-band bottom. (0/−2) lies 2.35 eV above the valence-band top and 4.07 eV below the conduction-band bottom. It takes more than one electron at once (negative U), and there the charge −1 lies 0.37 eV higher.", "Counting from the valence-band top, the study from r²SCAN's energies, in HSE06's gap of 5.3 eV, has (+4/+3) at 0.53 eV; (+3/0) at 0.64 eV; (0/−2) at 1.57 eV. That puts (+4/+3) 4.79 eV, (+3/0) 4.68 eV and (0/−2) 3.75 eV below HSE06's conduction-band bottom.", "At a charge of −2, it has 6 O at 2.22 Å, where Al had 6 O at 1.90 Å. At a charge of 0, it has 6 O at 2.27 to 2.70 Å, where Al had 6 O at 1.90 Å, and lies 0.7 Å off the site, and one O atom has moved 1.4 Å away from the defect's site, and two O have formed a bond of 1.42 Å. At a charge of +1, with one unpaired electron and 89% of the atoms' spin on two O, it has 6 O at 2.28 to 2.56 Å, where Al had 6 O at 1.90 Å, and lies 0.6 Å off the site, and one O atom has moved 1.3 Å away from the defect's site, and two O have formed a bond of 1.43 Å. At a charge of +4, it has 6 O at 2.30 to 2.46 Å, where Al had 6 O at 1.90 Å, and lies 0.8 Å off the site, and 3 O atoms have moved 1.1 to 1.2 Å off their sites, and two O have formed a bond of 1.44 Å.", "At a charge of +2 it can rearrange, but the best such structure that was found misses being stable by 0.11 eV where it comes nearest: it has 6 O at 2.27 to 2.61 Å, where Al had 6 O at 1.90 Å, and lies 0.7 Å off the site, and 2 O atoms have moved 1.1 to 1.3 Å off their sites, and two O have formed a bond of 1.41 Å.", "The defect's own relaxation in DD-RSH-CAM gained 0.20 eV at +4, 0.20 eV at +3, 0.20 eV at +2, 0.84 eV at +1, 0.10 eV at 0, 0.07 eV at −1 and 0.03 eV at −2.", "The following capture's numbers are only for information, and aren't settled, since one of its two states isn't counted as stable. At a charge of 0 the defect can capture an electron from the conduction-band bottom, which frees 3.70 eV. Its luminescence isn't settled, since with the atoms held the charge of −1 didn't stay on the defect, so these numbers are only for information. The atoms then move, by 5.1 amu^½ Å in mass-weighted distance, and give 4.09 eV to phonons, which is more than that, so it gives off no light. Of that relaxation, 0.25 eV is the correction for the cell's size, mostly for the ions' polarisation beyond it. The motion and its forces are only those within the cell. By the forces that set off that motion, the phonons' mean energy is 14 meV, and so the Huang–Rhys factor is 290. The two states' parabolas cross 0.01 eV up, which is the classical barrier to capture without light. Any error in DD-RSH-CAM's gap passes into these energies. This capture is at the level (0/−1), 2.72 eV above the valence-band top and 3.70 eV below the conduction-band bottom. That isn't among the levels above, since the state at a charge of −1 misses being stable by 0.37 eV where it comes nearest. In that state, with one unpaired electron and 89% of the atoms' spin on two O, it has 6 O at 2.20 to 2.36 Å, where Al had 6 O at 1.90 Å, and lies 0.3 Å off the site, and one O atom has moved 0.8 Å away from the defect's site.", "In the study in r²SCAN, the last hole at a charge of +1 is bound hardly more deeply, if at all, than one that traps itself in the perfect crystal, which gains 0.36 eV with its self-interaction avoided. So it may belong or pass to the host, and that charge may not be stable. In our tests on oxides of Zn, Cd or main-group metals, DD-RSH-CAM's gap was usually wider than the measured one, in nine of them by 0.7 eV on average. So this gap may be too wide, and levels may lie nearer one edge or both than is given.", "The search didn't go past a charge of +4, at which two O are bonded to each other. Such a state can often take a further hole, so a higher charge may be stable.", "The search can miss holes that are trapped on separate anions, and the hybrid was given a further start for them only where its notes say so, on one choice of atoms. So a state with several holes may lie lower than any here, by some tenths of an eV or more, which would move or add levels on the valence band's side.", "At a charge of +4, some of the holes are in a bond between the host's own O atoms. In DD-RSH-CAM the lowest such bond that we found in the perfect crystal, calculated likewise, has its own level (+2/0) 0.89 eV above the valence-band top. To move two of the defect's holes into one far away would cost 1.20 eV at +4. The perfect crystal wasn't tried with several such bonds, which may attract each other, so a level at which a second one forms may still be the host's."]}, "run_times": ["HSE06 single point, with a search for lower states, in our DFT code, 2 runs (80 atoms): 240 to 395 s each on 8 vCPUs (AMD EPYC).", "HSE06 relaxation, with a search for lower states, in our DFT code, 10 runs (80 atoms): 300 to 1,888 s each on 8 vCPUs (AMD EPYC, Intel Xeon).", "HSE06 band edges of the host in our DFT code (10 atoms): 9 s on 16 vCPUs (AMD EPYC).", "HSE06 relaxation of the host's own cell in our DFT code (10 atoms): 35 s on 8 vCPUs (Intel Xeon).", "HSE06 band edges of the host in our DFT code (10 atoms): 36 s on 8 vCPUs (Intel Xeon).", "DD-RSH-CAM single point, with a search for lower states, in our DFT code, 2 runs (80 atoms): 349 to 705 s each on 8 vCPUs (AMD EPYC).", "DD-RSH-CAM relaxation, with a search for lower states, in our DFT code, 10 runs (80 atoms): 354 to 2,644 s each on 8 vCPUs (AMD EPYC).", "DD-RSH-CAM band edges of the host in our DFT code (10 atoms): 19 s on 16 vCPUs (AMD EPYC).", "DD-RSH-CAM relaxation of the host's own cell in our DFT code (10 atoms): 54 s on 8 vCPUs (Intel Xeon).", "DD-RSH-CAM band edges of the host in our DFT code (10 atoms): 38 s on 8 vCPUs (AMD EPYC).", "HSE06 single point of a reference in our DFT code, 2 runs (1 atoms): 11 to 16 s each on 8 vCPUs (AMD EPYC).", "r²SCAN single point, with a search for lower states, in our DFT code, 5 runs (80 atoms): 42 to 70 s each on 8 vCPUs (AMD EPYC).", "r²SCAN single point of a reference in our DFT code, 2 runs (1 atoms): 3 to 4 s each on 8 vCPUs (AMD EPYC).", "G₀W₀ of the host in our DFT code (10 atoms): 23 s on 16 vCPUs (Intel Xeon).", "G₀W₀ of a doped supercell in our DFT code, 3 runs (80 atoms): 100 to 839 s each on 16 vCPUs (AMD EPYC, Intel Xeon)."]}